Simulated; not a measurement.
{"formula": "Cs2Hg3Br8", "space_group": "C2/m", "property": "relaxed structure and formation energy", "method": {"name": "r²SCAN+rVV10", "program": "dft"}, "notes": ["The values with spin–orbit coupling rest on a further run, with no atom moved. All the others leave it out.", "The hull is built from a list of measured and predicted phases of these elements, in the same method. Most of those were relaxed by a learned potential and then loosely by DFT, which in a few left the potential's cell as it was.", "A label such as Hg1 counts that element's sites, in the structure's order.", "The formation energy is relative to bcc Cs, solid Hg and solid Br₂.", "The gap of a halide in r²SCAN+rVV10 is typically 25 to 35% too narrow, by our tests."], "caution": "Some of these results are doubtful; see the notes after them.", "structure": {"cell": {"a": 16.16, "b": 10.952, "c": 6.028, "beta": 108.43}, "sites": [["Cs", "4i", 0.2672, 0, 0.9946], ["Hg", "2a", 0, 0, 0], ["Hg", "4h", 0, 0.3138, 0.5], ["Br", "4i", 0.1184, 0, 0.3788], ["Br", "4i", 0.4006, 0, 0.6124], ["Br", "8j", 0.1005, 0.2316, 0.8856]], "relaxed_in": "r²SCAN+rVV10", "before_relaxation": {"source": "a calculated one from the Alexandria database", "space_group": "C2/m", "cell": {"a": 16.51, "b": 11.167, "c": 6.922, "beta": 111.81}, "sites": [["Cs", "4i", 0.2732, 0, 0.9327], ["Hg", "2a", 0, 0, 0], ["Hg", "4h", 0, 0.3191, 0.5], ["Br", "4i", 0.1421, 0, 0.2998], ["Br", "4i", 0.3922, 0, 0.5599], ["Br", "8j", 0.096, 0.2271, 0.8527]]}}, "values": {"formation_energy_eV_per_atom": -0.996, "energy_above_hull_meV_per_atom": 43, "cohesive_energy_eV_per_atom": 2.2, "band_gap_eV": 2.86, "gap_is_direct": false, "least_direct_gap_eV": 2.97, "density_g_per_cm3": 4.94, "volume_Å3_per_atom": 38.93, "magnetic_order": "none", "formation_energy_with_spin_orbit_eV_per_atom": -0.993, "band_gap_with_spin_orbit_eV": 2.81, "least_direct_gap_with_spin_orbit_eV": 2.85, "dimensions_of_bonding": 3, "is_polar": false, "nearest_neighbours_Å": {"Hg–Br": 2.47, "Cs–Br": 3.57}, "neighbours": {"Cs": "8 Br at 3.57 to 3.83 Å [CsBr₈ cube]", "Hg1": "6 Br (2 at 2.47 and 4 at 3.20 Å, the nearest two 180° apart)", "Hg2": "4 Br (2 at 2.54 and 2 at 2.81 Å) [HgBr₄, with angles of 87, 103, 107 and 139°]", "Br1": "1 Hg at 2.47 Å and 2 Cs at 3.73 and 3.83 Å", "Br2": "2 Hg at 2.81 Å (93° apart) and 2 Cs at 3.62 and 3.67 Å", "Br3": "2 Hg at 2.54 and 3.20 Å (105° apart) and 2 Cs at 3.57 and 3.61 Å"}, "lowest_mixture_of_other_formulas": [{"formula": "CsHg2Br5", "space_group": "P2_1/m", "share_of_atoms": 0.615, "formation_energy_eV_per_atom": -0.947, "structure_is_from": "the Materials Project"}, {"formula": "CsHgBr3", "space_group": "C2/c", "share_of_atoms": 0.385, "formation_energy_eV_per_atom": -1.186, "structure_is_from": "the Materials Project"}], "energy_above_that_mixture_meV_per_atom": 43}, "notes_on_the_results": {"notes": ["DFT reaches this structure both by itself and after a learned potential has taken the relaxation's first steps. No distortion of lower symmetry was looked for, except any that an order of spins or orbitals brings, so the crystal may be unstable against one.", "The crystal's relaxation moved far from the starting structure.", "Through its 6 Br, Hg1 shares corners with 4 Hg (Hg–Br–Hg 105°). Through its 4 Br, Hg2 shares an edge with 1 Hg, and corners with 2 Hg (Hg–Br–Hg 105°). That count leaves out Cs.", "Another structure of this formula, one built by analogy with a form of Cs₂Hg₃I₈, in space group Cm, lies 13 meV per atom below the crystal. That structure has a formation energy of −1.009 eV per atom and 36.6 Å³ per atom, and is listed with 13 atoms in its primitive cell. On its own mesh of k-points, that structure's gap is 2.4 eV in r²SCAN+rVV10.", "No moments survive from a start with parallel spins.", "The band gap is indirect, from the zone-boundary point k = (0, 0, 0.5) to Γ. The least direct gap lies at Γ. Here k is in the reciprocal axes of the conventional cell."], "on_the_method": {"known_error": "On compounds with a large volume per atom in our tests, it missed measured formation enthalpies by 0.06 eV per atom and volumes by 1.7% on average. Its competing phases and elements may have used any of our builds. Put on one zero, their energies agreed within 0.13 meV per atom in nine of ten, but about one magnetic run in fifty ended in another state."}}, "run_times": {"relaxation_and_ground_state": ["The learned potential PET-MAD, first guess at the structure, which DFT may not use (13 atoms): 13 s on 4 vCPUs (AMD EPYC).", "r²SCAN+rVV10 single point, 2 runs (13 atoms, 24 k-points, spin-polarised): 10 to 15 s each on 16 vCPUs (Intel Xeon).", "r²SCAN+rVV10 single point (13 atoms, 12 k-points): 14 s on 4 vCPUs (Intel Xeon).", "r²SCAN+rVV10 relaxation, 5 runs (13 atoms): from 5 s (12 k-points, 2 steps) to 11 s (24 k-points, 9 steps) on 16 vCPUs (AMD EPYC), summing to 37 s.", "r²SCAN+rVV10 single point with band energies, 2 runs (13 atoms, 24 k-points): 7 s (bands at 36 k-points) and 8 s (bands at 55 k-points) on 16 vCPUs (AMD EPYC).", "r²SCAN+rVV10+SOC single point with band energies (13 atoms, 12 k-points, bands at 11 k-points): 8 s on 16 vCPUs (AMD EPYC).", "Together these used 24 vCPU-minutes."]}}